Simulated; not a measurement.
{"formula": "V3NiRu4", "space_group": "I4/mmm", "property": "relaxed structure and formation energy", "method": {"name": "r²SCAN", "program": "dft", "known_error": "On magnetic metals in our tests, it missed measured formation enthalpies by 0.08 eV per atom and volumes by 2% on average. Its competing phases and elements may have used any of our builds. Put on one zero, their energies agreed within 0.13 meV per atom in nine of ten, but about one magnetic run in fifty ended in another state."}, "notes": ["A learned potential took the relaxation's first steps, and DFT finished it. No distortion of lower symmetry was looked for, except any that an order of spins or orbitals brings, so the crystal may be unstable against one.", "The hull is built from a list of measured and predicted phases of these elements, in the same method. Most of those were relaxed by a learned potential and then loosely by DFT, which in a few left the potential's cell as it was.", "In our tests the cohesive energies of 22 transition metals missed by 0.4 eV per atom on average, and a compound carries its elements' errors in proportion.", "The states at the Fermi level are averaged over about 0.1 eV.", "A label such as V1 counts that element's sites, in the structure's order.", "The formation energy is relative to bcc V, ferromagnetic fcc Ni and hcp Ru.", "Our list of phases has no other structure of this formula, so none was compared.", "r²SCAN can give a metal moments that are too large, or that the real one lacks, and can choose the wrong order."], "structure": {"cell": {"a": 4.214, "c": 11.769}, "sites": [["V", "2a", 0, 0, 0], ["V", "4e", 0, 0, 0.2608], ["Ni", "2b", 0, 0, 0.5], ["Ru", "8g", 0, 0.5, 0.1286]], "relaxed_in": "r²SCAN", "before_relaxation": {"source": "a calculated one from the Alexandria database", "space_group": "I4/mmm", "cell": {"a": 4.251, "c": 11.871}, "sites": [["V", "2a", 0, 0, 0], ["V", "4e", 0, 0, 0.2607], ["Ni", "2b", 0, 0, 0.5], ["Ru", "8g", 0, 0.5, 0.1287]]}}, "values": {"formation_energy_eV_per_atom": -0.256, "energy_above_hull_meV_per_atom": 30, "cohesive_energy_eV_per_atom": 5.74, "band_gap_eV": 0.0, "states_at_fermi_level_per_eV_per_atom": 0.69, "unenhanced_sommerfeld_coefficient_mJ_per_K2_per_mol_of_atoms": 1.63, "density_g_per_cm3": 9.79, "volume_Å3_per_atom": 13.06, "magnetic_order": "ferromagnetic", "kind_of_order_is_decided_in_this_method": true, "net_moment_μB_per_formula_unit": 0.58, "dimensions_of_bonding": 3, "is_polar": false, "nearest_neighbours_Å": {"V–Ru": 2.48, "Ni–Ru": 2.59}, "neighbours": {"V1": "8 Ru at 2.59 Å, 4 Ni at 2.98 Å and 2 V at 3.07 Å", "V2": "8 Ru (4 at 2.48 and 4 at 2.62 Å), 1 Ni at 2.82 Å and 5 V (4 at 2.99 and 1 at 3.07 Å)", "Ni": "8 Ru at 2.59 Å and 6 V (2 at 2.82 and 4 at 2.98 Å)", "Ru": "6 V (2 at 2.48, 2 at 2.59 and 2 at 2.62 Å), 2 Ni at 2.59 Å and 6 Ru (1 at 2.86, 4 at 2.98 and 1 at 3.03 Å)"}, "lowest_mixture_of_other_formulas": [{"formula": "V3Ru5", "space_group": "Pbam", "share_of_atoms": 0.75, "formation_energy_eV_per_atom": -0.29, "structure_is_by_analogy": true}, {"formula": "VNi3", "space_group": "I4/mmm", "share_of_atoms": 0.167, "formation_energy_eV_per_atom": -0.223, "structure_is_from": "the Materials Project"}, {"formula": "V5Ru3", "space_group": "Cmmm", "share_of_atoms": 0.083, "formation_energy_eV_per_atom": -0.367, "structure_is_from": "Alexandria"}], "energy_above_that_mixture_meV_per_atom": 30}, "run_times": {"relaxation_and_ground_state": ["The learned potential PET-OMat, first guess at the structure, which DFT may not use (8 atoms): 10 s on 4 vCPUs (AMD EPYC).", "r²SCAN single point, 5 runs (8 atoms): from 9 s (512 k-points, light settings) to 28 s (864 k-points, spin-polarised) on 4 vCPUs (AMD EPYC), summing to 78 s.", "r²SCAN single point, 5 runs (spin-polarised): from 11 s (16 atoms, 256 k-points, light settings) to 48 s (32 atoms, 128 k-points, light settings) on 16 vCPUs (AMD EPYC), summing to 2.1 min.", "r²SCAN relaxation, 3 runs (spin-polarised): from 13 s (8 atoms, 400 k-points, 5 steps) to 25 s (16 atoms, 196 k-points, 5 steps) on 16 vCPUs (AMD EPYC), summing to 52 s.", "r²SCAN single point with band energies (8 atoms, 864 k-points, bands at 184 k-points, spin-polarised): 11 s on 16 vCPUs (AMD EPYC).", "Together these used 56 vCPU-minutes."]}}